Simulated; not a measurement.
{"material": "amorphous Al₀.₉Si₀.₁O₀.₉₄N₀.₄ on GaN", "family": "amorphous insulators on GaN and silicon carbide", "design": {"channel": "GaN", "host": "Al", "guest": "Si", "share": 0.1, "nitrogen": 0.3}, "what": "band alignment of amorphous Al₀.₉Si₀.₁O₀.₉₄N₀.₄ on GaN(0001)", "method": "The line-up is the mean of 10 stacks in r²SCAN, and the insulator's edges are the median of 6 vibrating cells in dielectric-dependent PBE0. All were quenched with the learned potential PET-MAD. The channel's edges are HSE06's, with spin–orbit coupling. The code is our DFT code, but for the channel's lattice and spin–orbit shift and the permittivity, which are VASP's. The interfaces are abrupt, with no interlayer. A stack has a gap if r²SCAN gives it over 0.3 eV at its one k-point. The others are averaged in, and the barriers are unsound if they are the majority. VASP is version 6.6.1, in our patched build r9 for the channel, and our patched build r10 for the permittivity. Stacks and cells of the glass are tested by their structures, with limits of our own, and those that fail are left out of the means. A stack fails if no chain of bonds leads through its insulator, if it holds a molecule of N₂, or if it partly crystallised. A cell of the glass fails for either of the last two reasons, and also counts as partly crystallised if neighbouring cations' bond-order vectors q₆ overlap by over 0.5 on average. One with a bond between two anions is also run in r²SCAN on 2×2×2 k-points, and fails unless it has a gap of at least 0.5 eV there. Any that fail several tests are counted under only one. The method's own check against measurements was made without these tests. PET-MAD gives forces in two ways, as the gradient of its energy and by a quicker direct prediction, which needn't agree with it. The glass alone was quenched with the gradient. The stacks, and the glasses in the method's own check against measurements, were quenched with the direct forces. On average, the middles of the stacks' films are 98% as dense as the glass. The optical permittivity is from r²SCAN in VASP.", "check_against_measurements": {"summary": "Barriers for holes were compared with 18 photoemission values from three groups, mostly of simple oxides on GaN. A change of insulator within one group's values was 0.63 eV off, against 1.03 eV for predicting no change, but among the metal oxides alone it was hardly better than predicting no change. Barriers for electrons failed the same check (1.6 eV off, no better than no change), and oxynitrides, the interface's own dipole and the other properties are unchecked.", "properties": {"barrier for holes": {"bar": "missed, with an error in a change of 0.63 eV, where 0.5 was allowed and predicting no change gives 1.03", "least_change_taken_as_resolved": "0.65 eV"}}, "failed": {"barrier for electrons": "an error in a change of 1.63 eV, against a bar of 0.50 and 1.60 for predicting no change"}}, "known_limit": "Against 12 measured cases on GaN and SiC, ten of this method's conduction edges were within about 0.8 eV, as often high as low. MgO's was about 3 eV too low, and that of an oxide of Al and Ti 1.5 eV too high. So a change in the barrier for electrons between insulators was no better than predicting none.", "caveats": ["By our own rule, a cell is partly crystallised if its cations' strongest Bragg peak is over half a perfect crystal's. Glassy ones have 0.15 to 0.4 of it, and some lie between.", "The hybrid's gaps of these glasses can miss those of real films by about 2 eV either way. Silica's is 9.9 eV against a measured 8.9 (Afanas'ev and Stesmans, 2000), and MgO's barriers on GaN are 2.3 eV for holes and 0.1 for electrons, against a measured 1.2 and 2.8 (Supardan and colleagues, 2019)."], "against_photoemission": "This very pair wasn't compared. In the check's Al₂O₃ on GaN, the insulator's conduction edge over the channel's valence edge is 0.13 eV above the median of 3 series of measurements (whose values span 0.8 eV), and the barrier for holes is within 0.1 eV of the median of 2 series of measurements (whose values span 0.8 eV). Nitrogen moves the valence edge, and this design may miss by another amount.", "percent_of_stacks_with_a_gap": 100.0, "channel_gap_ev": 3.154, "values": {"electron_barrier_ev": 2.178, "hole_barrier_ev": 0.215, "insulator_gap_ev": 5.547, "density_g_cm3": 2.98, "optical_permittivity": 3.144}, "standard_errors_of_sampling": {"electron_barrier_ev": 0.094, "hole_barrier_ev": 0.098, "insulator_gap_ev": 0.065, "density_g_cm3": 0.024, "optical_permittivity": 0.02}, "tests_of_the_structures": {"stacks": {"calculated": 10, "passed": 10}, "cells_of_the_glass": {"calculated": 6, "passed": 6}}, "definitions": "The barrier for holes is the channel's valence edge less the insulator's, and that for electrons is the insulator's conduction edge less the channel's. By our own rule, the glass's valence edge passes over one filled level for every 20 anions, which in oxides usually puts it 0.2 to 0.7 eV under the highest, and with nitrogen can put it further. Its conduction edge passes over up to as many empty levels that are spread over fewer than ten atoms.", "run_times": ["r²SCAN and HSE06 on the channel's crystal in our DFT code (4 atoms): 11 s on 16 vCPUs (Intel Xeon).", "melt and quench of the insulator on the channel with PET-MAD, 10 runs (312 atoms): 1,296 to 5,108 s each on 16 vCPUs (AMD EPYC, Intel Xeon).", "r²SCAN relaxation of the stack in our DFT code, 10 runs (402 atoms): 342 to 895 s each on 16 vCPUs (AMD EPYC, Intel Xeon).", "melt, quench and vibrations of the glass with PET-MAD, on its energy's gradient, 6 runs (129 atoms): 3,103 to 5,280 s each on 4 vCPUs (AMD EPYC, Intel Xeon).", "r²SCAN relaxation of the glass in our DFT code, 6 runs (129 atoms): 105 to 243 s each on 16 vCPUs (AMD EPYC).", "levels of the glass in our DFT code, once with HSE06 and twice with dielectric-dependent PBE0, 6 runs (129 atoms): 120 to 178 s each on 16 vCPUs (AMD EPYC)."]}